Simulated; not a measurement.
{"formula": "Ag3CrO4F", "space_group": "P-43m", "property": "electric field gradients and quadrupole couplings", "method": {"name": "r²SCAN", "program": "dft", "known_error": "In our tests on 74 crystals, 83 quadrupole couplings of various elements lay typically 10% from the measured ones, and within 25% four times in five, though small ones can be far off."}, "notes": ["The gradients are for atoms at rest. Vzz is the tensor's principal value of largest size. A coupling is the size of eQVzz/h, for the isotope's tabulated quadrupole moment Q (Stone, IAEA, INDC(NDS)-0833, 2021).", "The remaining notes are on the crystal's structure and ground state.", "The gap in r²SCAN is typically 20 to 30% too narrow, by our tests."], "values": {"sites": {"Ag": {"Vzz_1e21_V_per_m2": -1.9, "asymmetry": 0.0}, "Cr": {"Vzz_1e21_V_per_m2": 0.0}, "O": {"Vzz_1e21_V_per_m2": 2.32, "asymmetry": 0.0, "Vzz_axis": "along ⟨111⟩ (towards a neighbouring Cr)", "isotope": "17O", "quadrupole_coupling_size_MHz": 1.44, "highest_NQR_line_MHz": 0.432}, "F": {"Vzz_1e21_V_per_m2": 0.0}}}, "structure": {"cell": {"a": 5.033}, "sites": [["Ag", "3c", 0, 0.5, 0.5], ["Cr", "1a", 0, 0, 0], ["O", "4e", 0.1896, 0.1896, 0.1896], ["F", "1b", 0.5, 0.5, 0.5]], "relaxed_in": "r²SCAN", "starting_structure": "a calculated one, made by putting other elements into a structure from the Materials Project or the Crystallography Open Database and relaxing it with the learned potential PET-OMat"}, "ground_state": {"method": "r²SCAN", "program": "dft", "energy_above_hull_meV_per_atom": 12, "magnetic_order": "none"}, "notes_on_the_results": {"notes": ["Among the atoms of O, Vzz lies along 4 different directions.", "By Löwdin's projections, O's p orbital along the axis of Vzz holds 1.54 electrons, and the two across it 1.65 each on average. These counts move charge from anions to cations, so they compare only between sites with like neighbours, and to about 0.03 electron. In our tests an imbalance of under 0.2 electron followed the gradient poorly."]}, "run_times": {"this_property": ["r²SCAN single point with electric field gradients (9 atoms, 500 k-points): 10 s on 4 vCPUs (AMD EPYC).", "r²SCAN single point (9 atoms, 500 k-points): 12 s on 4 vCPUs (AMD EPYC).", "Together these used 88 vCPU-seconds."]}}